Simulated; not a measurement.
{"formula": "Sr4ZrTi3O12", "space_group": "Pmmm", "property": "lattice thermal conductivity", "of": {"temperature_K": 300}, "method": {"name": "harmonic phonons by finite displacements in r²SCAN", "program": "Our DFT code for the forces and phonopy 4.13 for the interpolation, with our own scripts for the force constants and sums", "known_error": "In our tests of r²SCAN, 11 of 136 crystals with a measured structure had an imaginary mode, and in 7 crystals whose lowest mode was at 20i to 73i cm⁻¹, VASP's lay within 9 cm⁻¹ of it."}, "notes": ["The remaining notes are on the crystal's structure and ground state.", "The gap in r²SCAN is typically 20 to 30% too narrow, by our tests."], "values": {"conductivity_W_per_m_K": null}, "structure": {"cell": {"a": 3.988, "b": 5.601, "c": 11.208}, "sites": [["Sr", "1a", 0, 0, 0], ["Sr", "1c", 0, 0, 0.5], ["Sr", "2r", 0, 0.5, 0.2606], ["Zr", "1f", 0.5, 0.5, 0], ["Ti", "1h", 0.5, 0.5, 0.5], ["Ti", "2s", 0.5, 0, 0.2549], ["O", "1e", 0, 0.5, 0], ["O", "1g", 0, 0.5, 0.5], ["O", "2q", 0, 0, 0.2584], ["O", "4v", 0.5, 0.2395, 0.1314], ["O", "4v", 0.5, 0.2527, 0.3773]], "relaxed_in": "r²SCAN", "starting_structure": "a calculated one from the Materials Project"}, "ground_state": {"method": "r²SCAN", "program": "our DFT code", "energy_above_hull_meV_per_atom": 26, "magnetic_order": "none"}, "notes_on_the_results": {"notes": ["No conductivity was calculated, since the Boltzmann equation needs every phonon to be real.", "There are imaginary modes at 8 of the 8 wavevectors that were calculated. The lowest calculated mode is 199i cm⁻¹ at Γ. It has 49% of its kinetic energy on O and 49% on Ti, and moves the atoms mostly along a. So the crystal would distort at 0 K, unless zero-point motion prevents it. Heat can make such a structure stable, which harmonic phonons can't show."]}, "run_times": {"this_property": ["Our DFT code, r²SCAN single point (20 atoms, 96 k-points): 23 s on 4 vCPUs (AMD EPYC).", "Our DFT code, r²SCAN single point, 97 runs: from 13 s (20 atoms, 96 k-points) to 50 s (40 atoms, 48 k-points) on 16 vCPUs (AMD EPYC), summing to 47 min.", "Our DFT code, r²SCAN DFPT permittivity and Born charges with their ground state (20 atoms, 60 k-points, further k-points of its own for the field's response): 33 s on 16 vCPUs (AMD EPYC).", "phonopy, phonon spectrum and thermal properties from given force constants (20 atoms): 5 s on 4 vCPUs (AMD EPYC).", "phonopy, phonon density of states from given force constants (20 atoms): 3 s on 4 vCPUs (AMD EPYC).", "Together these used 13 vCPU-hours."]}}